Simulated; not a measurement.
{"formula": "Fr2AgCmF6", "space_group": "Fm-3m", "property": "band gap", "method": {"name": "HSE06, without phonons or spin–orbit coupling, but for the values that name the coupling", "program": "dft", "known_error": "We have no test on such magnets, and in our tests on four magnetic dioxides of actinides HSE06 missed the measured gap by 0.3 eV on average."}, "notes": ["The least direct gap is taken within one spin.", "HSE06's band edges were sought on its k-mesh, at points where the ground state's bands lie at or near their edges, and where its own levels pointed to a narrower gap. So a place that symmetry doesn't fix is usually taken from those bands, and is only rough.", "That is with the moments along c, and is only an estimate, since a magnet's band edges may be other states in the two methods.", "Coordinates of k are in the reciprocal axes of the conventional cell.", "The remaining notes are on the crystal's structure and ground state.", "Nearly all the compounds of Cm and Fr from which the hull is built are copies of like elements' compounds, so a missing competing phase is likelier than usual.", "r²SCAN can choose the wrong magnetic order, or give one to a crystal that really has none."], "caution": "The crystal's structure or ground state is in some doubt; see the notes after the results.", "values": {"band_gap_eV": 4.36, "gap_type": "indirect", "valence_top_at": "L", "conduction_bottom_at": "Γ", "least_direct_gap_eV": 4.9, "least_direct_gap_at": "near k = (0.11, 0, 0)", "band_gap_with_spin_orbit_eV": 3.97}, "structure": {"cell": {"a": 9.444}, "sites": [["Fr", "8c", 0.25, 0.25, 0.25], ["Ag", "4a", 0, 0, 0], ["Cm", "4b", 0.5, 0.5, 0.5], ["F", "24e", 0.2599, 0, 0]], "relaxed_in": "r²SCAN", "starting_structure": "a guess, made by putting other elements into another crystal's structure, with its cell estimated from like compounds, by learned potentials and a fit to DFT's volumes"}, "ground_state": {"method": "r²SCAN", "program": "dft", "energy_above_hull_meV_per_atom": 26, "band_gap_eV": 2.93, "band_gap_with_spin_orbit_eV": 2.54, "magnetic_order": "ferromagnetic", "kind_of_order_is_decided_in_this_method": false}, "notes_on_the_results": {"notes": ["Both edges belong to the majority spin.", "The gap with spin–orbit coupling is HSE06's, less the 0.39 eV that the coupling takes from the gap in r²SCAN on this structure.", "The remaining notes are on the crystal's structure and ground state.", "The magnetic order is undecided, since the lowest states are too close to rank with confidence.", "The gap depends on the order: in r²SCAN and on the same k-points, another state, with opposed spins and no net moment, has a gap that is 0.07 eV wider."]}, "run_times": {"this_property": ["HSE06 single point with band energies (10 atoms, 3×3×3 k-mesh, bands at 3 k-points, spin-polarised): 3.4 min on 16 vCPUs (Intel Xeon)."]}}